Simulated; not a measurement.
{"formula": "Nb2Ni3Cu", "space_group": "P6_3/mmc", "property": "Bader charges", "method": {"name": "r²SCAN, with Bader's analysis of the density", "program": "our DFT code", "known_error": "In our tests on over 100 crystals, our DFT code's and VASP's mean charges of an element differed by 0.01 e in the median, and by about 0.3 e at most, in perchlorates, where our DFT code's match a calculation with all the electrons."}, "notes": ["A Bader charge is not an oxidation state: in a salt it's usually smaller, and in an alloy it also counts how the atoms share the space.", "Our own script averages the atoms' charges, and gives any maximum of the density on a bond between two like atoms of a non-metal or metalloid to those atoms.", "Electrons between the atoms, as in an electride, count as an atom's unless the density has a maximum there.", "The remaining notes are on the crystal's structure and ground state.", "r²SCAN can give a metal moments that are too large, or that the real one lacks, and can choose the wrong order."], "values": {"mean_charges_e": {"Nb": 0.94, "Ni": -0.5, "Cu": -0.39}, "mean_basin_volumes_Å3": {"Nb": 14.5, "Ni": 12.3, "Cu": 11.9}}, "structure": {"cell": {"a": 4.812, "c": 7.763}, "sites": [["Nb", "4f", "1/3", "2/3", 0.0604], ["Ni", "6h", 0.8311, 0.6622, 0.25], ["Cu", "2a", 0, 0, 0]], "relaxed_in": "r²SCAN", "starting_structure": "a calculated one from the Alexandria database"}, "ground_state": {"method": "r²SCAN", "program": "our DFT code", "energy_above_hull_meV_per_atom": 69, "magnetic_order": "ferromagnetic"}, "run_times": {"this_property": ["Our DFT code, r²SCAN single point with Bader charges (12 atoms, 700 k-points, spin-polarised): 33 s on 16 vCPUs (Intel Xeon)."]}}